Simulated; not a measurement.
{"formula": "Sn2S3", "space_group": "P2_1/m", "property": "Seebeck coefficient against doping and temperature", "of": {"carriers": "electrons"}, "method": {"name": "Boltzmann equation at a constant relaxation time, on HSE06's bands with spin–orbit coupling, as our own script fitted them to its levels and r²SCAN's", "program": "The DFT code and BoltzTraP2 26.3.1", "known_error": "In our tests on 16 doped crystals with gaps under 1 eV in r²SCAN, it missed 66 measured coefficients by 20 μV/K in the median, and nine in ten by under 70. Our checks add no k-points between the lines that a note describes, so a value can occasionally be off by several times what they show, above all where many bands cross near an edge, as in a supercell."}, "notes": ["Each mass is that of one parabolic band with as many electrons and the same conductivity or Seebeck coefficient. Those are of the electrons alone, and count the undoped crystal's own among them.", "The values without an axis are for grains of all orientations side by side. In so low a symmetry the axes are the conductivity's principal ones, which are found anew at each doping and temperature.", "While one sign of carrier conducts, the coefficient depends on how the relaxation time changes with energy, and not on its length. The second set of values has scattering in proportion to the density of states, which in doped crystals missed measurements by more, nearly always falling short, and sometimes had the wrong sign.", "Doping only moves the Fermi level in the static crystal's bands, which is crude at 10²¹ per cm³. Phonon drag and polarons are left out, and whether the crystal can be so doped or so heated isn't calculated."], "caution": "Some of these results are doubtful; see the notes after them.", "structure": {"cell": {"a": 7.651, "b": 3.755, "c": 8.511, "beta": 98.19}, "sites": [["Sn", "2e", 0.1163, 0.25, 0.3408], ["Sn", "2e", 0.6715, 0.25, 0.1319], ["S", "2e", 0.1152, 0.25, 0.8987], ["S", "2e", 0.5564, 0.25, 0.8297], ["S", "2e", 0.7972, 0.25, 0.4401]], "relaxed_in": "r²SCAN+rVV10", "starting_structure": "a calculated one from the Alexandria database"}, "values": {"net_doping_per_cm3": [1e+18, 1e+19, 1e+20, 1e+21], "seebeck_coefficient_microvolt_per_K": {"300 K": [-494, -301, -135, -50], "600 K": [-607, -410, -224, -91], "900 K": [-572, -475, -284, -123]}, "seebeck_coefficient_with_scattering_by_density_of_states_microvolt_per_K": {"300 K": [-414, -225, -83, -3], "600 K": [-523, -327, -147, -26], "900 K": [-444, -388, -200, -58]}, "seebeck_coefficient_by_axis_microvolt_per_K": {"best conducting": {"300 K": [-494, -301, -134, -62], "600 K": [-600, -403, -215, -111], "900 K": [-608, -494, -304, -146]}, "second": {"300 K": [-490, -298, -136, -39], "600 K": [-614, -418, -234, -72], "900 K": [-614, -460, -267, -100]}, "third": {"300 K": [-500, -307, -137, -47], "600 K": [-607, -410, -222, -85], "900 K": [-453, -468, -278, -113]}}, "conductivity_over_relaxation_time_1e18_per_ohm_m_s": {"300 K": [0.062, 0.62, 6.1, 48], "600 K": [0.058, 0.58, 5.6, 45], "900 K": [0.06, 0.51, 5.0, 42]}, "conductivity_over_relaxation_time_by_axis_1e18_per_ohm_m_s": {"best conducting": {"300 K": [0.078, 0.77, 7.6, 58], "600 K": [0.07, 0.7, 6.8, 57], "900 K": [0.069, 0.6, 5.9, 56]}, "second": {"300 K": [0.068, 0.67, 6.5, 54], "600 K": [0.063, 0.63, 6.2, 48], "900 K": [0.067, 0.59, 5.7, 42]}, "third": {"300 K": [0.042, 0.42, 4.3, 33], "600 K": [0.04, 0.4, 3.9, 30], "900 K": [0.045, 0.35, 3.4, 27]}}, "undoped_seebeck_coefficient_microvolt_per_K": {"600 K": null, "900 K": -121}, "undoped_seebeck_coefficient_with_scattering_by_density_of_states_microvolt_per_K": {"600 K": null, "900 K": null}, "undoped_seebeck_coefficient_by_axis_microvolt_per_K": {"best conducting": {"600 K": 440, "900 K": 186}, "second": {"600 K": -258, "900 K": -212}, "third": {"600 K": -847, "900 K": -532}}, "undoped_conductivity_over_relaxation_time_1e18_per_ohm_m_s": {"600 K": 0.00072, "900 K": 0.03}, "undoped_conductivity_over_relaxation_time_by_axis_1e18_per_ohm_m_s": {"best conducting": {"600 K": 0.0011, "900 K": 0.037}, "second": {"600 K": 0.00065, "900 K": 0.031}, "third": {"600 K": 0.00046, "900 K": 0.021}}, "undoped_carriers_of_each_sign_per_cm3": {"600 K": 6300000000000000.0, "900 K": 3.3e+17}, "fermi_level_above_the_conduction_band_bottom_eV": {"300 K": [-0.08, -0.01, 0.07, 0.27], "600 K": [-0.22, -0.1, 0.04, 0.25], "900 K": [-0.39, -0.21, -0.03, 0.22]}, "conductivity_mass_in_electron_masses": {"300 K": [0.45, 0.45, 0.46, 0.58], "600 K": [0.49, 0.49, 0.5, 0.62], "900 K": [0.55, 0.55, 0.56, 0.68]}, "seebeck_mass_in_electron_masses": {"300 K": [1.0, 1.0, 1.1, 1.7], "600 K": [1.2, 1.2, 1.3, 1.6], "900 K": [1.4, 1.4, 1.4, 1.6]}, "highest_power_factor_over_relaxation_time_1e10_W_per_m_K2_s": {"300 K": 12, "600 K": 38, "900 K": 65}, "doping_at_that_power_factor_per_cm3": {"300 K": 9e+20, "600 K": 7e+20, "900 K": 7e+20}, "seebeck_coefficient_at_that_power_factor_microvolt_per_K": {"300 K": -53, "600 K": -108, "900 K": -142}, "with_a_coefficient_of_at_least_100_microvolt_per_K": {"highest_power_factor_over_relaxation_time_1e10_W_per_m_K2_s": {"300 K": 11}, "doping_at_that_power_factor_per_cm3": {"300 K": 1e+20}, "seebeck_coefficient_at_that_power_factor_microvolt_per_K": {"300 K": -113}}, "gap_of_these_bands_eV": 0.95}, "ground_state": {"method": "r²SCAN+rVV10", "program": "dft", "energy_above_hull_meV_per_atom": 72, "magnetic_order": "none"}, "notes_on_the_results": {"notes": ["The bands are r²SCAN's, corrected by a fit to HSE06's own levels at 46 k-points. Near the edges the fit misses a point that is left out of it by about 4 meV, on average.", "The bands have a gap of 0.95 eV, against a gap of 0.57 eV in r²SCAN with spin–orbit coupling. HSE06 was made self-consistent on a thin k-mesh, which can widen a narrow gap by about 0.05 eV.", "Within 0.3 eV of their bottom, the conduction bands have minima at a point near k = (0.5, 0.47, 0) (2 valleys), at a point near k = (0, 0.36, 0.5) (2 valleys, 0.04 eV higher) and at a point near k = (0.15, 0, −0.42) (2 valleys, 0.20 eV higher). Here k is in the reciprocal axes of the conventional cell. Valleys with a barrier of under 15 meV between them count as one. Where two bands cross, the interpolation can make the crossing look like a valley.", "The sums count the calculated bands' states within 1.2 eV of the band edges, with BoltzTraP2's limit on the Fermi function's argument (fd._FD_XMAX) set to 60. For the second set, our script finds the mean squared velocity at each energy in bins of 0.005 meV, on up to eight randomly shifted k-meshes.", "BoltzTraP2 interpolated the bands from 2,513 k-points that symmetry leaves distinct, and misses further points near the edges by about 1 meV. The crystal's lattice planes lie up to 8.4 Å apart, so each k-point near a band edge was put on a line of 12 across the zone, at right angles to those planes. As a check, the sums were repeated with lines of half as many, and with a Fourier series that is smoother from one line to the next, each time with other random shifts. That changes the given tables of Seebeck coefficients and conductivities by 3% or less, with a coefficient's size taken as at least 86 μV/K and at most 500. Any that it changes by over 5%, or doesn't give, is null, as is an axis's coefficient wherever its conductivity is. So is any mass or power factor that rests on one, or itself changes by over 10%, or whose best doping isn't settled.", "The undoped crystal's own electrons and holes change the coefficient by 10 μV/K or more up to 10¹⁸ per cm³ at 900 K, and the second set's often at heavier doping and lower temperature too. Those values hang on the gap, and on giving electrons and holes the same relaxation time.", "The undoped values hang on the gap, and the coefficient above all on the assumption that electrons and holes have the same relaxation time. At 600 K they hold only for a perfect crystal, since a real one's defects can outnumber so few carriers. At 300 K so few carriers cross the gap that they aren't given.", "The highest power factor is sought among the dopings of 10¹⁷ to 10²¹ per cm³ that give the coefficient the carriers' own sign, and leave the Fermi level within 0.5 eV of the gap. At 300 K its coefficient is under 100 μV/K in size, so the carriers' own conduction of heat would leave a poor thermoelectric.", "The remaining notes are on the crystal's structure and ground state.", "The crystal lies 72 meV per atom above another structure of this formula, a measured one (COD 9011236) in space group Pnma.", "At its size, the gap in r²SCAN+rVV10 is typically 20 to 40% too narrow, by our tests, and can be under half the real one."]}, "run_times": {"this_property": ["r²SCAN single point, 2 runs (10 atoms): 8 s (36 k-points) and 14 s (150 k-points) on 4 vCPUs (AMD EPYC).", "r²SCAN single point with band energies (10 atoms, 96 k-points, bands at 170 k-points): 8 s on 16 vCPUs (AMD EPYC).", "r²SCAN single point with band energies, 2 runs (10 atoms, 96 k-points): 10 s (bands at 31 k-points) and 11 s (bands at 44 k-points) on 4 vCPUs (AMD EPYC).", "r²SCAN+SOC single point with band energies, 8 runs (10 atoms, 80 k-points): from 10 s (bands at 8 k-points) to 32 s (bands at 127 k-points) on 16 vCPUs (AMD EPYC), summing to 3.1 min.", "Gaussian-process model of a hybrid's correction to the bands, 3 runs: 1 to 2 s each on 4 vCPUs (AMD EPYC), summing to 5 s.", "HSE06+SOC single point with band energies, 2 runs (10 atoms, 18 k-points, light settings): 77 s (bands at 17 k-points) and 83 s (bands at 21 k-points) on 16 vCPUs (AMD EPYC).", "r²SCAN+SOC single point with band energies, 12 runs (10 atoms, 80 k-points): from 27 s to 5.5 min (both of those: bands at 156 k-points) on 16 vCPUs (Intel Xeon), summing to 22 min.", "BoltzTraP2, band interpolation and Boltzmann transport (10 atoms, 5 bands, 2,513 irreducible k-points): 2.4 min on 16 vCPUs (AMD EPYC).", "BoltzTraP2, band interpolation and Boltzmann transport, 2 runs (10 atoms, 5 bands): 45 s (2,513 irreducible k-points) and 67 s (1,894 irreducible k-points) on 4 vCPUs (AMD EPYC).", "BoltzTraP2, band interpolation and search for valleys (10 atoms, 5 bands, 644 irreducible k-points): 29 s on 4 vCPUs (AMD EPYC).", "Together these used 8.3 vCPU-hours."]}}